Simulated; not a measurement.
{"series": "dissociative adsorption, as the face changes (reaction: Sb(CH₃)₃(g) → Sb(CH₃)₂* + CH₃*; crystal: AlAs; cover of the other sites: none)", "what_changes": "the face", "about": "These values are gathered from the members' own records, and the series may have further members that aren't given here. A pair of members is compared in the methods that have both. The methods disagree on it if two put it in opposite orders, each by more than any stated margin, and it's otherwise too close to tell if one is within that margin. Signs are counted likewise. A percentage is null where the mean size is within the margin. Agreement between methods doesn't show that they're right.", "quantities": [{"quantity": "the adsorption energy, in eV", "methods_and_checks": ["Plane-wave PAW DFT on slabs in VASP 6.6.1, with no zero-point terms. A learned potential proposed the structures, r²SCAN+rVV10 converged them, and any other method is a single point on those. This sort of step missed our check against measurements. Against 3 measured activation energies of hydrides' and HCl's sticking on Si(001) and Ge(001), with zero-point terms added and the lowest of our mechanisms for each, r²SCAN+rVV10 was off by 0.33 eV on average (98% of their mean size), and too low in each. On the same structures the error was 0.26 eV (77%) in HSE06-D3(BJ), 0.21 eV (62%) in rev-vdW-DF2, 0.19 eV (57%) in RPBE. An apparent activation energy of sticking is only a rough measure of the saddle's energy from the gas. These checks, and any counts of repeated searches, are from calculations in our DFT code, another code. On our DFT code's structures for 81 cases, VASP's barriers and energies differed from that code's by a mean 0.016 eV in r²SCAN+rVV10 (1.4% of their mean size), by 0.009 eV or less in HSE06-D3(BJ) and RPBE (under 1%), and by 0.031 eV in rev-vdW-DF2 (3%). In the 38 quickest of 64 cases that were repeated whole, r²SCAN+rVV10's values differed by a median 0.013 eV (1%). But three of those searches ended with another path or site, and had values up to fourfold, or 1.5 eV, apart. RPBE has no dispersion term, so can put a state that dispersion binds, as it does a large adsorbed molecule, far too high. The methods' agreement is therefore also counted without it."], "members": [{"member": "(001)-c(4×4)β, at the two atoms of one dimer (bare As and bare As)", "note": "Its own record lists a doubt.", "r²SCAN+rVV10": -0.5, "HSE06-D3(BJ)": -0.77, "rev-vdW-DF2": -0.48, "RPBE": 0.23}, {"member": "(110), at two bonded surface atoms (bare Al and bare As)", "note": "Its own record lists a doubt. In its lowest product a fragment is also bonded to a further atom of the surface, and other members may have missed such a form.", "r²SCAN+rVV10": -1.27, "HSE06-D3(BJ)": -1.54, "rev-vdW-DF2": -1.12, "RPBE": -0.35}], "agreement": {"margin": 0.03, "all methods but RPBE": {"on_each_member's_sign": {"agree": 2, "disagree": 0}, "on_each_pair's_order": {"agree": 1, "disagree": 0}}, "all methods": {"on_each_member's_sign": {"agree": 1, "disagree": 1}, "on_each_pair's_order": {"agree": 1, "disagree": 0}}, "HSE06-D3(BJ) against r²SCAN+rVV10": {"on_each_member's_sign": {"agree": 2, "disagree": 0}, "on_each_pair's_order": {"agree": 1, "disagree": 0}, "mean_difference": -0.27, "mean_absolute_difference_as_percent_of_the_mean_size": 30.5, "mean_absolute_difference_in_changes_between_members_as_percent_of_their_mean_size": 0.0}, "rev-vdW-DF2 against r²SCAN+rVV10": {"on_each_member's_sign": {"agree": 2, "disagree": 0}, "on_each_pair's_order": {"agree": 1, "disagree": 0}, "mean_difference": 0.085, "mean_absolute_difference_as_percent_of_the_mean_size": 9.6, "mean_absolute_difference_in_changes_between_members_as_percent_of_their_mean_size": 16.9}, "RPBE against r²SCAN+rVV10": {"on_each_member's_sign": {"agree": 1, "disagree": 1}, "on_each_pair's_order": {"agree": 1, "disagree": 0}, "mean_difference": 0.825, "mean_absolute_difference_as_percent_of_the_mean_size": 93.2, "mean_absolute_difference_in_changes_between_members_as_percent_of_their_mean_size": 24.7}}}, {"quantity": "the reaction energy, in eV", "methods_and_checks": ["Plane-wave PAW DFT on slabs in VASP 6.6.1, with no zero-point terms. A learned potential proposed the structures, r²SCAN+rVV10 converged them, and any other method is a single point on those. This sort of step missed our check against measurements. Against 3 measured activation energies of hydrides' and HCl's sticking on Si(001) and Ge(001), with zero-point terms added and the lowest of our mechanisms for each, r²SCAN+rVV10 was off by 0.33 eV on average (98% of their mean size), and too low in each. On the same structures the error was 0.26 eV (77%) in HSE06-D3(BJ), 0.21 eV (62%) in rev-vdW-DF2, 0.19 eV (57%) in RPBE. An apparent activation energy of sticking is only a rough measure of the saddle's energy from the gas. These checks, and any counts of repeated searches, are from calculations in our DFT code, another code. On our DFT code's structures for 81 cases, VASP's barriers and energies differed from that code's by a mean 0.016 eV in r²SCAN+rVV10 (1.4% of their mean size), by 0.009 eV or less in HSE06-D3(BJ) and RPBE (under 1%), and by 0.031 eV in rev-vdW-DF2 (3%). In the 38 quickest of 64 cases that were repeated whole, r²SCAN+rVV10's values differed by a median 0.013 eV (1%). But three of those searches ended with another path or site, and had values up to fourfold, or 1.5 eV, apart. RPBE has no dispersion term, so can put a state that dispersion binds, as it does a large adsorbed molecule, far too high. The methods' agreement is therefore also counted without it."], "members": [{"member": "(001)-c(4×4)β, at the two atoms of one dimer (bare As and bare As)", "note": "Its own record lists a doubt.", "r²SCAN+rVV10": -0.86, "HSE06-D3(BJ)": -1.23, "rev-vdW-DF2": -0.76, "RPBE": 0.2}, {"member": "(110), at two bonded surface atoms (bare Al and bare As)", "note": "Its own record lists a doubt. In its lowest product a fragment is also bonded to a further atom of the surface, and other members may have missed such a form.", "r²SCAN+rVV10": -1.75, "HSE06-D3(BJ)": -2.1, "rev-vdW-DF2": -1.62, "RPBE": -0.63}], "agreement": {"margin": 0.03, "all methods but RPBE": {"on_each_member's_sign": {"agree": 2, "disagree": 0}, "on_each_pair's_order": {"agree": 1, "disagree": 0}}, "all methods": {"on_each_member's_sign": {"agree": 1, "disagree": 1}, "on_each_pair's_order": {"agree": 1, "disagree": 0}}, "HSE06-D3(BJ) against r²SCAN+rVV10": {"on_each_member's_sign": {"agree": 2, "disagree": 0}, "on_each_pair's_order": {"agree": 1, "disagree": 0}, "mean_difference": -0.36, "mean_absolute_difference_as_percent_of_the_mean_size": 27.6, "mean_absolute_difference_in_changes_between_members_as_percent_of_their_mean_size": 2.2}, "rev-vdW-DF2 against r²SCAN+rVV10": {"on_each_member's_sign": {"agree": 2, "disagree": 0}, "on_each_pair's_order": {"agree": 1, "disagree": 0}, "mean_difference": 0.115, "mean_absolute_difference_as_percent_of_the_mean_size": 8.8, "mean_absolute_difference_in_changes_between_members_as_percent_of_their_mean_size": 3.4}, "RPBE against r²SCAN+rVV10": {"on_each_member's_sign": {"agree": 1, "disagree": 1}, "on_each_pair's_order": {"agree": 1, "disagree": 0}, "mean_difference": 1.09, "mean_absolute_difference_as_percent_of_the_mean_size": 83.5, "mean_absolute_difference_in_changes_between_members_as_percent_of_their_mean_size": 6.7}}}]}